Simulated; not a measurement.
{"formula": "BiAlO3", "space_group": "R-3", "property": "band gap under pressure", "method": {"name": "r²SCAN+rVV10, from cells of slightly less and more volume with the shape and atoms relaxed, at 0 K", "program": "dft", "known_error": "In our tests of r²SCAN on nine mostly stiff crystals without moments, the gap's dE/d ln V was on average 1.0 eV from the measured one and its dE/dP 7 meV per GPa, though a soft crystal's error per GPa can be many times that."}, "notes": ["Its molecules, chains or layers are only weakly bound to one another, so the modulus, and any slope per GPa, is rough.", "The slopes leave out spin–orbit coupling, which can change them.", "The remaining notes are on the crystal's structure and ground state.", "Without spin–orbit coupling, a wide gap in r²SCAN+rVV10 of an oxide of Bi is typically within about 10% of the measured edge of absorption."], "caution": "Some of these results are doubtful; see the notes after them.", "structure": {"cell": {"a": 4.976, "c": 19.699}, "sites": [["Bi", "6c", 0, 0, 0.1037], ["Al", "6c", 0, 0, 0.3335], ["O", "18f", 0.0002, 0.3655, 0.9472]], "relaxed_in": "r²SCAN+rVV10", "starting_structure": "a calculated one from the Open Quantum Materials Database"}, "values": {"gap_slope_with_pressure_meV_per_GPa": null, "gap_slope_with_log_volume_eV": null, "least_direct_gap_slope_with_log_volume_eV": 1.63, "hydrostatic_bulk_modulus_GPa": 24.7}, "ground_state": {"method": "r²SCAN+rVV10", "program": "dft", "energy_above_hull_meV_per_atom": 64, "band_gap_eV": 3.35, "band_gap_with_spin_orbit_eV": 3.26, "magnetic_order": "none"}, "notes_on_the_results": {"notes": ["With 2% less and more volume (steps of 0.02 in ln V), and the shape and atoms relaxed, the pressure changes by +0.57 and −0.42 GPa, which is a bulk modulus of 24.7 GPa. Each 1% of volume changes a by 0.01% and c by 0.98%.", "The r²SCAN+rVV10 gap changes by −45 meV when squeezed and by +2 meV when stretched. Those make no single slope, as the top of the valence bands moves to another k-point when stretched. The squeezed side alone gives a dE/d ln V of 2.24 eV and the stretched side 0.08, and neither counts as a result.", "The least direct gap changes by −31 meV when squeezed and by +34 meV when stretched, so its dE/d ln V is 1.63 eV and its dE/dP is −66.0 meV per GPa.", "The remaining notes are on the crystal's structure and ground state.", "Another structure of this formula, a measured one (COD 4002369) in space group R3c, lies 34 meV per atom below the crystal."]}, "run_times": {"this_property": ["r²SCAN+rVV10 relaxation in a fixed cell, 5 runs (10 atoms, 320 k-points): from 4 s (1 step) to 14 s (4 steps) on 16 vCPUs, summing to 38 s.", "r²SCAN+rVV10 single point with band energies, 3 runs (10 atoms, 81 k-points): from 13 s (bands at 54 k-points) to 13 s (bands at 53 k-points) on 4 vCPUs (Intel Xeon), summing to 39 s.", "Together these used 13 vCPU-minutes."]}}